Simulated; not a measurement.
{"title": "Dissociative adsorption, on bare GaN(10-10): TiCl₄ dissociates at its bond to Cl", "sort": "dissociative adsorption", "process": "Steps of this sort occur in chemical vapour and atomic layer deposition. These molecules and this surface are one of many combinations that were calculated for comparison, and need not be a working process.", "equation": "TiCl₄ → TiCl₃* + Cl*", "notation": "A star marks what is bound to the surface.", "surface": "bare GaN(10-10)", "molecules": ["TiCl₄, titanium tetrachloride"], "series": [{"series": "on several surfaces: TiCl₄ dissociates at its bond to Cl", "what_changes": "the surface", "here": "bare GaN(10-10)"}, {"series": "on bare GaN(10-10): MCl₄ dissociates at its bond to Cl", "what_changes": "the central atom M", "here": "Ti"}, {"series": "on bare GaN(10-10): TiL₄ dissociates at its bond to L", "what_changes": "the ligand L", "here": "Cl"}], "method": {"slab": "The slab was cut from the bulk crystal, with 4 bilayers and a bare, relaxed back. The lowest 2 are held. The cell has r²SCAN+rVV10's own lattice constants. For this record DFT relaxed all but the 48 held atoms of the slab's 96 (Ga₄₈N₄₈), in a periodic cell of 10.85 by 10.35 Å at 118° (0.99 nm²) that is 25 Å high. Any DFT that went into making the slab beforehand, as for its lattice constants, was done in our DFT code, another plane-wave PAW code.", "dft": "Plane-wave PAW DFT in VASP 6.6.1, with a cutoff of 500 eV, the Γ point alone, Gaussian smearing of 0.01 eV and a dipole correction. Each gas is one molecule in a box, at the same cutoff. The PAW datasets are VASP's Cl_h, Ga_d, N_GW_new and Ti_sv_GW, whose projectors are applied in real space on slabs. Structures were converged on r²SCAN+rVV10's own forces, to 0.03 eV/Å unless a doubt says otherwise, by our optimiser, in which a learned potential only chooses the next point. Each energy is then a single point from a fresh start, with its total moment held at a whole number. Where a closed shell on a slab had orbitals that polarise easily, or a narrow gap, a start with opposed moments was tried too, and a triplet if that won, if the gap was narrow or, in r²SCAN+rVV10, if one atom had filled and empty levels close together. A molecule with a small gap was tried at other total moments. Other methods began from r²SCAN+rVV10's moments, and on a slab kept an open shell's total. The lowest state is given, and that search can miss a lower one. The values in HSE06-D3(BJ), rev-vdW-DF2 and RPBE are such single points on r²SCAN+rVV10's structures, and not those methods' own minima or saddles. RPBE has no dispersion term, so can put a state that dispersion binds, as it does a large adsorbed molecule, far too high. Short launches in RPBE start each run, seed its spins, and print the charges of r²SCAN+rVV10's orbitals, which they then hold still. Their energies and forces, of which VASP can warn, aren't used.", "search": "Paths were searched with the potential PET-MAD (PET-MAD-S 1.6, learned from r²SCAN without spin), with D3(BJ) added. From 8 choices of reacting atoms it relaxed 208 poses with the bonds half made, tried to climb from 23 of them to saddles, and drove the bonds from 20 other starts, and found 25 paths, repeats included. The choices were of these sorts: with the molecule's Ti brought to an N atom bonded to three Ga, and its Cl to a Ga atom bonded to three N, across the bond between those; with the molecule's Ti brought to an N atom bonded to three Ga, and its Cl to a Ga atom bonded to three N; with the molecule's Ti brought to an N atom bonded to four Ga, and its Cl to a Ga atom bonded to three N, across the bond between those. A second learned potential made 133 further searches for saddles and relaxed 200 poses of the adsorbed gas. 4 of the lowest paths were then tried in DFT. The record gives one that runs downhill from the gas if there is one, and otherwise the lowest, preferring those without side reactions. Each saddle has a negative curvature in DFT, and was followed down on both sides. A lower path, or another reaction altogether, may exist. Any barrier between the gas and the path's start wasn't searched for in DFT.", "zero_point_terms": "They are harmonic, from the vibrations of 13 atoms at and around the reacting bonds, with all the others held. Each is for r²SCAN+rVV10's own states, and needn't suit a method whose value is between others. DFT's are from central differences of 0.03 Å, which soften the turning of an X–H, so that a free H₂'s or HF's reads up to about 200i cm⁻¹. "}, "known_errors": ["This sort of step missed our check against measurements. Against 2 measured activation energies of water's and methanol's sticking on Si(001), with zero-point terms added, r²SCAN+rVV10 was off by 0.45 eV on average (123% of their mean size), and too low in each. On the same structures the error was 0.27 eV (74%) in HSE06-D3(BJ), 0.33 eV (92%) in rev-vdW-DF2, 0.15 eV (40%) in RPBE. An apparent activation energy of sticking is only a rough measure of the saddle's energy from the gas. No precursor was checked. These checks, and any counts of repeated searches, are from calculations in our DFT code, another code. On our DFT code's structures for 81 cases, VASP's barriers and energies differed from that code's by a mean 0.016 eV in r²SCAN+rVV10 (1.4% of their mean size), by 0.009 eV or less in HSE06-D3(BJ) and RPBE (under 1%), and by 0.031 eV in rev-vdW-DF2 (3%). In the 38 quickest of 64 cases that were repeated whole, r²SCAN+rVV10's values differed by a median 0.013 eV (1%). But three of those searches ended with another path or site, and had values up to fourfold, or 1.5 eV, apart.", "In 97 random steps of this kind, searched with one potential, a second search with twice the tries found a path more than 0.1 eV lower, or one with no barrier, in 16, where barriers averaged 0.9 eV. Three slower ones hadn't ended, and neither search can find a mechanism that wasn't among its routes.", "In our DFT code, a finer k-mesh moved barriers and reaction energies by under 0.01 eV on average (under 1%), and by 0.17 eV at most.", "Energies are electronic ones, extrapolated to no smearing, with no zero-point, thermal or entropy terms and no spin–orbit coupling. They hold for this slab and coverage, and the slab's size wasn't varied for this case."], "doubts": ["Some of these results are doubtful; see the notes after them."], "reacting_bonds": {"site_and_mechanism": "with the molecule's Ti brought to an N atom bonded to three Ga, and its Cl to a Ga atom bonded to three N", "bonds_to_form": ["Ti97–N93", "Cl99–Ga89"], "bonds_to_break": ["Ti97–Cl99"]}, "outcome": "One saddle was found on the path.", "values": [{"quantity": "barrier, for a later part of the step, with further reactions", "definition": "The energy of the saddle less that of the path's start. It isn't that of the equation as written, since other bonds have changed too (in the path's start, Ga88–Cl101 and N95–Ti97 formed, and Ti97–Cl101 parted).", "eV": {"r²SCAN+rVV10": 0.05, "HSE06-D3(BJ)": 0.05, "rev-vdW-DF2": 0.07, "RPBE": 0.03}, "agreement": "The slab's 3 methods with dispersion span 0.02 eV.", "zero_point_term_to_add_eV": {"r²SCAN+rVV10": -0.01}}, {"quantity": "saddle's energy from the gas, for a later part of the step", "definition": "The energy of the saddle less that of the reactants apart. It's negative where the saddle lies below the gas's level.", "eV": {"r²SCAN+rVV10": -3.24, "HSE06-D3(BJ)": -3.53, "rev-vdW-DF2": -2.79, "RPBE": -1.3}, "agreement": "The slab's 3 methods with dispersion agree on the sign, and span 0.74 eV, or 23% of r²SCAN+rVV10's value. RPBE, without dispersion, has the same sign as r²SCAN+rVV10.", "zero_point_term_to_add_eV": {"r²SCAN+rVV10": 0.0}}, {"quantity": "reverse barrier, for a part of the step", "definition": "The energy of the saddle less that of the path's end.", "eV": {"r²SCAN+rVV10": 0.28, "HSE06-D3(BJ)": 0.29, "rev-vdW-DF2": 0.28, "RPBE": 0.25}, "agreement": "The slab's 3 methods with dispersion span 0.01 eV, or 4% of r²SCAN+rVV10's value.", "zero_point_term_to_add_eV": {"r²SCAN+rVV10": 0.0}}, {"quantity": "reaction energy", "definition": "The energy of the path's end less that of the reactants apart. It's negative where the step releases energy. The product is the minimum in which this path ends, and may not be the lowest.", "eV": {"r²SCAN+rVV10": -3.52, "HSE06-D3(BJ)": -3.82, "rev-vdW-DF2": -3.07, "RPBE": -1.55}, "agreement": "The slab's 3 methods with dispersion agree on the sign, and span 0.75 eV, or 21% of r²SCAN+rVV10's value. RPBE, without dispersion, has the same sign as r²SCAN+rVV10.", "zero_point_term_to_add_eV": {"r²SCAN+rVV10": 0.01}}], "rate_constants": {"about": "log₁₀ of rates in s⁻¹ over one saddle at one site, by harmonic transition-state theory. Each takes its method's energies, and r²SCAN+rVV10's quantum vibrations of the atoms that the zero-point terms cover, with those under 50 cm⁻¹ raised to that. The spread is that of the methods with dispersion. It isn't the whole error, since tunnelling, other paths, anharmonic motion and the other atoms' entropy are left out. None is given where a barrier is too low for the theory, or from a molecule that the method binds by under 3kT. They haven't been checked against measurements, and aren't rates of growth or etching.", "tables": [{"of": "Backwards from the path's end over the saddle. That saddle is only a later part's, and an earlier one may lie higher.", "rates": [{"celsius": 100, "log10_per_second": {"r²SCAN+rVV10": 8.5, "HSE06-D3(BJ)": 8.4, "rev-vdW-DF2": 8.6, "RPBE": 8.9}, "spread_in_decades": 0.2}, {"celsius": 200, "log10_per_second": {"r²SCAN+rVV10": 9.3, "HSE06-D3(BJ)": 9.2, "rev-vdW-DF2": 9.4, "RPBE": 9.7}, "spread_in_decades": 0.2}, {"celsius": 300, "log10_per_second": {"r²SCAN+rVV10": 9.8, "HSE06-D3(BJ)": 9.8, "rev-vdW-DF2": 9.9, "RPBE": 10.1}, "spread_in_decades": 0.1}, {"celsius": 400, "log10_per_second": {"r²SCAN+rVV10": 10.2, "HSE06-D3(BJ)": 10.2, "rev-vdW-DF2": 10.2, "RPBE": 10.4}, "spread_in_decades": 0.0}]}]}, "notes": ["A separate search over sites and conformers found no product of this equation alone that lies more than 0.05 eV below this path's.", "HSE06-D3(BJ)'s exact exchange is on VASP's coarser grid (PRECFOCK = Fast). "], "states": {"about": "All of these are r²SCAN+rVV10's, unless a key names another method. An atom's number is its place in the cell, and a bonded neighbour is any atom within about 1.3 times the sum of the covalent radii, which at a saddle can be a mere contact. Energies count from the surface before the step, with any arriving gas far away. An imaginary wavenumber is from DFT's curvature along a direction that the optimiser's model gave, so its size is roughly a lower limit. A slab's gap and edges are those of the whole thin slab at its k-points, surface states and underside included, so they aren't the material's own. Where a molecule has no bound empty level, its LUMO is a state of its box. The dipole is the whole cell's, and is positive where its positive end is on top. Bader's charges are from VASP's smooth valence density, in basins that critic2 found, and in tests lay up to 0.23 e from those of our DFT code (about 6% of Si's, and 10% of H's). ", "in_order": [{"state": "the surface before the step", "is": "a minimum", "bonded_neighbours_Å": {"Ga89": "N95 1.81, N80 1.90, N83 1.90", "N93": "Ga87 1.81, Ga76 1.89, Ga78 1.89"}, "bader_charges_e": {"Ga89": 1.5, "N93": -1.53}, "gap_eV": {"r²SCAN+rVV10": 1.92, "HSE06-D3(BJ)": 2.82}, "band_edges_from_the_vacuum_eV": {"r²SCAN+rVV10": {"highest_filled": -5.87, "lowest_empty": -3.96}, "HSE06-D3(BJ)": {"highest_filled": -6.32, "lowest_empty": -3.5}}, "dipole_e_Å": -0.02}, {"state": "the arriving gas", "is": "a molecule of TiCl₄", "lengths_Å": {"Ti97–Cl99": 2.17}, "bonded_neighbours_Å": {"Ti97": "Cl101 2.17, Cl100 2.17, Cl98 2.17, Cl99 2.17", "Cl99": "Ti97 2.17"}, "bader_charges_e": {"Ti97": 2.01, "Cl99": -0.5}, "homo_lumo_gap_eV": {"r²SCAN+rVV10": 4.08, "HSE06-D3(BJ)": 5.12}}, {"state": "the path's start", "is": "a minimum", "energy_eV": -3.29, "lengths_Å": {"Ti97–N93": 2.04, "Cl99–Ga89": 2.27, "Ti97–Cl99": 2.62}, "bonded_neighbours_Å": {"Ga89": "N80 1.90, N83 1.91, N95 1.95, Cl99 2.27", "N93": "Ga87 1.91, Ga78 2.02, Ga76 2.07, Ti97 2.04", "Ti97": "N93 2.04, N95 2.06, Cl98 2.24, Cl100 2.50, Cl101 2.61, Cl99 2.62", "Cl99": "Ga89 2.27, Ti97 2.62"}, "bader_charges_e": {"Ga89": 1.61, "N93": -1.54, "Ti97": 2.06, "Cl99": -0.59, "sum over the atoms from the gas": -0.24}, "gap_eV": {"r²SCAN+rVV10": 1.26, "HSE06-D3(BJ)": 2.19}, "dipole_e_Å": -0.44, "other_bonds_since_the_reactants": "Ga88–Cl101, Ga90–Cl100 and N95–Ti97 formed, and Ti97–Cl101 parted"}, {"state": "the saddle", "is": "a saddle", "energy_eV": -3.24, "lengths_Å": {"Ti97–N93": 2.02, "Cl99–Ga89": 2.19, "Ti97–Cl99": 3.07}, "angles_deg": {"Cl99–Ti97–N93": 101, "Ti97–Cl99–Ga89": 73}, "bonded_neighbours_Å": {"Ga89": "N80 1.92, N83 1.93, N95 1.96, Cl99 2.19", "N93": "Ga87 1.91, Ga78 2.02, Ga76 2.07, Ti97 2.02", "Ti97": "N93 2.02, N95 2.04, Cl98 2.21, Cl100 2.47, Cl101 2.54", "Cl99": "Ga89 2.19"}, "bader_charges_e": {"Ga89": 1.62, "N93": -1.54, "Ti97": 2.05, "Cl99": -0.61, "sum over the atoms from the gas": -0.24}, "gap_eV": {"r²SCAN+rVV10": 1.22, "HSE06-D3(BJ)": 2.14}, "dipole_e_Å": -0.44, "other_bonds_since_the_reactants": "Ga88–Cl101, Ga90–Cl100 and N95–Ti97 formed"}, {"state": "the path's end", "is": "a minimum", "energy_eV": -3.52, "lengths_Å": {"Ti97–N93": 2.0, "Cl99–Ga89": 2.27, "Ti97–Cl99": 4.05}, "bonded_neighbours_Å": {"Ga89": "N80 1.92, N83 1.94, N95 1.99, Cl99 2.27", "N93": "Ga87 1.91, Ga78 2.00, Ga76 2.02, Ti97 2.00", "Ti97": "N95 1.94, N93 2.00, Cl98 2.20, Cl100 2.49, Cl101 2.50", "Cl99": "Ga89 2.27, Ga86 2.77"}, "bader_charges_e": {"Ga89": 1.62, "N93": -1.54, "Ti97": 2.03, "Cl99": -0.6, "sum over the atoms from the gas": -0.34}, "gap_eV": {"r²SCAN+rVV10": 1.43, "HSE06-D3(BJ)": 2.38}, "dipole_e_Å": -0.34, "other_bonds_since_the_reactants": "Ga86–Cl99, Ga88–Cl101, Ga90–Cl100 and N95–Ti97 formed"}]}, "structures": {"about": "Positions in Å of the reacting groups and the atoms that hold them, with the vacuum along +z. The slab is periodic in its plane, so two bonded atoms may be printed a cell apart. The minima and saddles are r²SCAN+rVV10's.", "the path's start": "Ga76 2.81 1.54 14.41; Ga78 5.57 3.08 14.06; N80 9.90 1.71 14.29; N83 7.15 0.18 14.13; Ga86 10.95 3.17 14.91; Ga87 5.45 0.07 14.89; Ga88 2.89 4.67 15.11; Ga89 8.16 1.52 15.05; Ga90 5.68 6.15 15.11; N93 4.67 1.77 15.30; N95 7.14 3.17 15.21; Ti97 5.76 2.79 16.68; Cl98 5.55 2.41 18.87; Cl99 7.53 0.92 17.14; Cl100 6.19 5.20 17.17; Cl101 3.37 3.75 17.12", "the saddle": "Ga76 2.80 1.54 14.40; Ga78 5.58 3.08 14.03; N80 9.90 1.71 14.27; N83 7.15 0.20 14.17; Ga86 10.94 3.17 14.90; Ga87 5.43 0.08 14.89; Ga88 2.89 4.68 15.09; Ga89 8.18 1.52 15.11; Ga90 5.68 6.15 15.09; N93 4.65 1.78 15.28; N95 7.12 3.17 15.21; Ti97 5.69 2.86 16.63; Cl98 5.52 2.09 18.70; Cl99 8.05 0.98 17.22; Cl100 6.18 5.22 17.19; Cl101 3.38 3.78 17.13", "the path's end": "Ga76 2.76 1.54 14.37; Ga78 5.56 3.09 13.96; N80 9.91 1.71 14.15; N83 7.18 0.22 14.30; Ga86 10.88 3.10 15.04; Ga87 5.42 0.11 14.90; Ga88 2.87 4.64 15.13; Ga89 8.29 1.55 15.17; Ga90 5.69 6.17 15.11; N93 4.61 1.81 15.16; N95 7.10 3.15 15.21; Ti97 5.65 2.89 16.47; Cl98 6.23 1.32 17.90; Cl99 9.51 1.82 17.07; Cl100 6.18 5.21 17.21; Cl101 3.40 3.69 17.21"}, "notes_on_the_results": {"doubts": ["At the path's start Ti97–Cl99 parted already. No saddle was located for that, and one may lie higher.", "By the path's start, Ga88–Cl101 and N95–Ti97 formed, and Ti97–Cl101 parted too. The equation doesn't show that, and the energies include it."]}, "run_times": ["search for the step's paths with the learned potential PET-MAD and D3(BJ) (101 atoms): 1,281 s on 16 vCPUs (Intel Xeon).", "first guesses at the step's saddles with the learned potential PET-MAD and D3(BJ) (101 atoms): 398 s on 16 vCPUs (AMD EPYC).", "searches for saddles and their ends with a learned potential, and not DFT, 3 runs (101 atoms): 10 to 128 s each on one shared H100.", "turning groups about their bonds, with no energies: 2 s on 4 vCPUs (AMD EPYC).", "relaxations with a learned potential, and not DFT, 2 runs (101 atoms): 21 to 40 s each on one shared H100.", "checks of the proposed structures with the learned potential PET-MAD and D3(BJ), 2 runs (101 atoms): 37 to 734 s each on 8 vCPUs (AMD EPYC, Intel Xeon).", "r²SCAN+rVV10 relaxation in VASP, with the learned potential PET-MAD choosing the steps, 7 runs (96 to 101 atoms): 384 to 940 s each on 32 vCPUs (AMD EPYC, Intel Xeon).", "r²SCAN+rVV10 single point in VASP, after a rough start in RPBE, 10 runs (96 to 101 atoms): 343 to 7,591 s each on 32 vCPUs (AMD EPYC, Intel Xeon).", "r²SCAN+rVV10 relaxation of a molecule in VASP, with the learned potential PET-MAD choosing the steps (5 atoms): 191 s on 8 vCPUs (AMD EPYC).", "r²SCAN+rVV10 single point of a molecule in VASP, after a rough start in RPBE (5 atoms): 210 s on 8 vCPUs (AMD EPYC).", "r²SCAN+rVV10 search for saddles and their ends in VASP, with the learned potential PET-MAD choosing the steps (101 atoms): 7,969 s on 32 vCPUs (AMD EPYC).", "search for the lowest product with the learned potential PET-MAD and D3(BJ) (101 atoms): 197 s on 16 vCPUs (Intel Xeon).", "rev-vdW-DF2 single point of a molecule in VASP, after a rough start in RPBE (5 atoms): 841 s on 8 vCPUs (AMD EPYC).", "RPBE single point of a molecule in VASP, after a rough start in RPBE (5 atoms): 155 s on 8 vCPUs (AMD EPYC).", "HSE06-D3(BJ) single point of a molecule in VASP, after a rough start in RPBE (5 atoms): 67 s on 8 vCPUs (AMD EPYC).", "rev-vdW-DF2 single point in VASP, after a rough start in RPBE, 4 runs (96 to 101 atoms): 291 to 832 s each on 16 vCPUs (AMD EPYC, Intel Xeon).", "RPBE single point in VASP, after a rough start in RPBE, 4 runs (96 to 101 atoms): 194 to 677 s each on 16 vCPUs (AMD EPYC, Intel Xeon).", "HSE06-D3(BJ) single point in VASP, after a rough start in RPBE, 4 runs (96 to 101 atoms): 694 to 9,262 s each on 32 vCPUs (AMD EPYC, Intel Xeon).", "r²SCAN+rVV10 force constants by finite differences in VASP, 4 runs (96 to 101 atoms): 3,834 to 8,919 s each on 32 vCPUs (AMD EPYC, Intel Xeon).", "r²SCAN+rVV10 force constants by finite differences in VASP (5 atoms): 1,065 s on 8 vCPUs (Intel Xeon)."]}